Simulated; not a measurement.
{"formula": "Ta4NbRu", "space_group": "P4/mmm", "property": "orbital make-up of the electronic states", "method": {"name": "r²SCAN, with Löwdin's projections of the states", "program": "our DFT code", "known_error": "In our tests on 61 crystals, our DFT code and VASP agreed within 0.05 eV on a centre and 1 point on a share nine times in ten, but another choice of orbitals often changes a share by 10 to 60% of itself, and typically moves a centre by 0.1 eV, or by 0.3 for an early metal's d and 0.7 for a metal's p."}, "notes": ["Our DFT code projects the states on free atoms' orbitals, made orthogonal by Löwdin's method, and our own script averages over energy, so counts and shares are approximate.", "A shell's centre is the mean energy of the middle 80% of its filled states, over all its element's atoms, and its marks are the means around their 10% and 90% points. Its count includes its share of the bonds, so a formally empty shell has one too.", "Energies are from the Fermi level, and states are counted down to −12 eV, or −17 for Ta 5d and Nb 4d. A shell may have gaps between its marks, so its centre is a mean and needn't be a level. Weight in a distant band can pull a mark far out, and the centre too.", "Densities of states are of both spins, and are converged to about 5%, except beside narrow peaks and in dips. Those at the Fermi level are averaged over about 0.1 eV, so beside a steep edge they take in its tail.", "The rest of the states lies in shells that aren't named, such as most elements' outer s, or in no orbital, as between the atoms. Most metals' empty p shells aren't projected on, so their neighbours' counts and shares take in part of that weight.", "These states are calculated without spin–orbit coupling, which would split Ta 5d."], "structure": {"cell": {"a": 3.22, "c": 9.928}, "sites": [["Ta", "2g", 0, 0, 0.3415], ["Ta", "2h", 0.5, 0.5, 0.1687], ["Nb", "1a", 0, 0, 0], ["Ru", "1d", 0.5, 0.5, 0.5]], "relaxed_in": "r²SCAN", "starting_structure": "a calculated one from the Alexandria database"}, "values": {"filled_shells": {"Ta 5d": {"electrons_per_atom": 3.9, "centre_eV": -2.19, "lower_mark_eV": -4.4, "upper_mark_eV": -0.5}, "Nb 4d": {"electrons_per_atom": 4.4, "centre_eV": -1.75, "lower_mark_eV": -3.7, "upper_mark_eV": -0.4}, "Ru 4d": {"electrons_per_atom": 7.3, "centre_eV": -3.19, "lower_mark_eV": -4.8, "upper_mark_eV": -1.4}}, "states_at_the_fermi_level_per_eV_per_atom": 0.69, "mean_states_per_eV_per_atom_in_ranges_from_the_fermi_level": {"−1.5 to 0 eV": 1.08, "−0.3 to 0 eV": 0.8, "0 to 0.3 eV": 0.63, "0 to 1.5 eV": 0.78}, "shares_at_the_fermi_level_percent": {"Ta 5d": 58, "Nb 4d": 20, "Ru 4d": 7, "the rest": 16}, "states_at_the_fermi_level_per_eV_per_atom_of_its_element": {"Ta 5d": 0.6, "Nb 4d": 0.81, "Ru 4d": 0.3}}, "ground_state": {"method": "r²SCAN", "program": "our DFT code", "energy_above_hull_meV_per_atom": 26, "magnetic_order": "none"}, "notes_on_the_results": {"notes": ["Within 1.5 eV of the Fermi level the density of states, per eV and atom and averaged over about 0.1 eV, is highest (1.35) at −1.05 eV. Within 1.5 eV of the Fermi level it is lowest (0.48) at +0.60 eV.", "The remaining notes are on the crystal's structure and ground state.", "The crystal lies 26 meV per atom above another structure of this formula, one built by analogy with a form of Ta₄NbRh, in space group Cmmm."]}, "run_times": {"this_property": ["Our DFT code, r²SCAN single point with density of states (6 atoms, 484 k-points, 2,800-point k-mesh for the density of states): 38 s on 4 vCPUs (Intel Xeon)."]}}